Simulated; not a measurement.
{"formula": "BaI2·2H2O", "space_group": "C2/c", "property": "orbital make-up of the electronic states", "method": {"name": "r²SCAN, with Löwdin's projections of the states", "program": "our DFT code", "known_error": "In our tests on 61 crystals, our DFT code and VASP agreed within 0.05 eV on a centre and 1 point on a share nine times in ten, but another choice of orbitals often changes a share by 10 to 60% of itself, and typically moves a centre by 0.1 eV, or by 0.3 for an early metal's d and 0.7 for a metal's p."}, "notes": ["Our DFT code projects the states on free atoms' orbitals, made orthogonal by Löwdin's method, and our own script averages over energy, so counts and shares are approximate.", "A shell's centre is the mean energy of the middle 80% of its filled states, over all its element's atoms, and its marks are the means around their 10% and 90% points. Its count includes its share of the bonds, so a formally empty shell has one too.", "What a shell has below the lowest energy that is counted, as in the 2s bands of N, O and F, is left out, so its count can be short.", "Energies are from the valence-band top, and states are counted down to −12 eV, or −17 for Ba 5p. A shell may have gaps between its marks, so its centre is a mean and needn't be a level. Weight in a distant band can pull a mark far out, and the centre too.", "The shares of the highest filled and the lowest empty state are means over any states that are degenerate with them. Those within 0.3 eV can differ, since a flatter band nearby can outweigh that state.", "The empty d shell of Ba is projected on for the shares, and not for the counts.", "The d shell of Ba is wide enough to take in part of the neighbours' states, so its weight in the filled states can be too high.", "These states are calculated without spin–orbit coupling, which would split Ba 5p and I 5p.", "The remaining notes are on the crystal's structure and ground state.", "The gap in r²SCAN is typically 20 to 30% too narrow, by our tests.", "With spin–orbit coupling a gap in r²SCAN is usually too narrow, so it needn't be nearer the real one than the gap without."], "caution": "Some of these results are doubtful; see the notes after them.", "structure": {"cell": {"a": 11.163, "b": 7.622, "c": 8.667, "beta": 112.94}, "sites": [["Ba", "4e", 0, 0.0969, 0.25], ["O", "8f", 0.0061, 0.2178, 0.9424], ["H", "8f", 0.0684, 0.2913, 0.6219], ["H", "8f", 0.0811, 0.2908, 0.9543], ["I", "8f", 0.2107, 0.4804, 0.3494]], "relaxed_in": "r²SCAN", "starting_structure": "a calculated one from the Materials Project"}, "values": {"filled_shells": {"Ba 5p": {"electrons_per_atom": 6.0, "centre_eV": -12.13, "lower_mark_eV": -12.3, "upper_mark_eV": -11.6}, "O 2p": {"electrons_per_atom": 5.0, "centre_eV": -5.46, "lower_mark_eV": -8.7, "upper_mark_eV": -3.1}, "H 1s": {"electrons_per_atom": 0.4, "centre_eV": -8.09, "lower_mark_eV": -9.1, "upper_mark_eV": -3.9}, "I 5p": {"electrons_per_atom": 5.7, "centre_eV": -1.04, "lower_mark_eV": -1.8, "upper_mark_eV": -0.4}}, "shares_within_0.3_eV_of_the_valence_band_top_percent": {"I 5p": 96, "Ba 5d": 1, "O 2p": 1, "H 1s": 1, "the rest": 1}, "shares_within_0.3_eV_of_the_conduction_band_bottom_percent": {"H 1s": 18, "Ba 5d": 5, "O 2p": 2, "I 5p": 2, "the rest": 73}, "shares_of_the_highest_filled_state_percent": {"I 5p": 97, "Ba 5d": 1, "O 2p": 1}, "shares_of_the_lowest_empty_state_percent": {"H 1s": 17, "Ba 5d": 4, "O 2p": 2, "the rest": 78}}, "ground_state": {"method": "r²SCAN", "program": "our DFT code", "energy_above_hull_meV_per_atom": 0, "magnetic_order": "none"}, "notes_on_the_results": {"notes": ["The highest energy at which Ba 5p holds most of the states is −11.95 eV, and the next band begins 0.50 eV above that.", "The rest of the states lies in shells that aren't named, such as most elements' outer s, or in no orbital, as between the atoms. At the conduction-band bottom it is so large that the named shells are a poor description. Most metals' empty p shells aren't projected on, so their neighbours' counts and shares take in part of that weight."]}, "run_times": {"this_property": ["Our DFT code, r²SCAN single point with density of states, 2 runs (18 atoms, 4×4×4 k-mesh, 567-point k-mesh for the density of states): 24 to 28 s each on 16 vCPUs (AMD EPYC).", "Of these, the runs added for the analysis of the shells (methods run: r²SCAN) used 7.5 vCPU-minutes.", "Of these, the runs added for the analysis of the band edges (methods run: r²SCAN) used 6.4 vCPU-minutes.", "A calculation may also rest on runs that weren't added for it."]}}